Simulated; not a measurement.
{"formula": "BaZn2Si2O7", "space_group": "Cmcm", "property": "core-level shift in X-ray photoemission", "of": {"line": "Si 2p", "reference": "silicon, in space group 227"}, "method": {"name": "r²SCAN without spin–orbit coupling, with a core electron taken out of one atom in a supercell of 96 atoms, and the valence electrons relaxed (ΔSCF). Our own script subtracts the reference crystal's result", "program": "VASP 6.6.1, with our DFT code and pydefect 0.10.1 for a charged supercell's images", "known_error": "In our tests on 16 lines of oxides with a gap, 11 shifts were 0.4 to 1.5 eV above the measured ones, by 1.1 on average, and the others, which were Ti's and those of the narrow-gap Bi₂O₂Se, were up to 0.8 below them."}, "notes": ["The hole leaves the supercell charged. The screening part includes a correction of +0.63 eV for its periodic images, with the electrons' permittivity of 2.8 to 3.0 that our DFT code gives in r²SCAN.", "Where Si is bonded to oxygen or fluorine, as here, its line is less sure than usual. In our tests on oxides, a second code's shifts differed from VASP's by 0.3 to 0.5 eV.", "Counted from the valence band's top, as the known error's measurements of such crystals are too, a shift tells as much of that top as of the atom's charge. Counted from the Fermi level, as most spectra are, the line would lie higher by up to that top's real distance from the conduction band. The top is r²SCAN's, whose error differs between kinds of state, so a small shift between two crystals with unlike tops may be the functional's.", "The reference is counted from its valence band's top, so the shift is higher than it would be from its Fermi level, by up to its gap. The reference's hole is corrected for its periodic images, and that is subtracted with it.", "A positive shift is a higher binding energy than the reference's. The initial-state part is from the level's depth in the ground state, and the screening part is positive where the hole is screened less well than in the reference. Satellites, vibrations and surfaces are left out.", "The level's depth is from the crystal's own cell, and the screening part from two runs of the supercell with the same settings, with the hole and without. There the hole's atom is a species of its own, and the others may have softer PAW files.", "The reference was calculated at its measured structure.", "The remaining notes are on the crystal's structure and ground state.", "The gap in r²SCAN is typically 20 to 30% too narrow, by our tests."], "values": {"binding_energy_from_the_valence_band_top_eV": 99.54, "binding_energy_shift_eV": 0.75, "initial_state_part_eV": -1.5, "screening_part_eV": 2.25, "counted_from": "the valence band's top", "reference_counted_from": "the valence band's top"}, "structure": {"cell": {"a": 12.96, "b": 7.838, "c": 6.625}, "sites": [["Ba", "4c", 0, 0.2335, 0.25], ["Zn", "8e", 0.2747, 0, 0], ["Si", "8g", 0.1187, 0.7962, 0.25], ["O", "4c", 0, 0.881, 0.25], ["O", "8g", 0.1929, 0.9663, 0.25], ["O", "16h", 0.1317, 0.3104, 0.5445]], "relaxed_in": "r²SCAN", "starting_structure": "a calculated one from the Materials Project"}, "ground_state": {"method": "r²SCAN", "program": "our DFT code", "energy_above_hull_meV_per_atom": 0, "magnetic_order": "none"}, "notes_on_the_results": {"notes": ["The remaining notes are on the crystal's structure and ground state.", "The crystal's relaxation began in space group Cmc2_1 with 24 atoms in the primitive cell, and ended within 0.03 Å of the higher symmetry of space group Cmcm."]}, "run_times": {"this_property": ["Our DFT code, r²SCAN DFPT permittivity and Born charges with their ground state (24 atoms, 36 k-points, further k-points of its own for the field's response): 21 s on 16 vCPUs (AMD EPYC).", "Our DFT code, r²SCAN DFPT permittivity and Born charges with their ground state (2 atoms, 9×9×9 k-mesh, further k-points of its own for the field's response): 3 s on 4 vCPUs (AMD EPYC).", "pydefect, image-charge correction, 2 runs: 2 s each on 4 vCPUs (AMD EPYC).", "Its runs, timed or not, include those on its reference."]}}